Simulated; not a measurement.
{"formula": "LaPuBr5", "space_group": "P2_1/m", "property": "relaxed structure and formation energy", "method": {"name": "r²SCAN+rVV10", "program": "dft", "known_error": "On compounds of Pa to Cm in our tests, with or without rVV10, it missed over 50 measured formation enthalpies by 0.07 to 0.08 eV per atom and 147 volumes by 2.2% on average."}, "notes": ["A learned potential took the relaxation's first steps, and DFT finished it. No distortion of lower symmetry was looked for, except any that an order of spins or orbitals brings, so the crystal may be unstable against one.", "The values with spin–orbit coupling rest on a further run, with no atom moved and the spins started along c. All the others leave it out. With Pa to Cm we haven't tested the coupling's effect on the formation energy against measurement, and it can differ much between functionals and between programs.", "The hull is built from a list of measured and predicted phases of these elements, in the same method. Most of those were relaxed by a learned potential and then loosely by DFT, which in a few left the potential's cell as it was.", "In our tests the cohesive energies of Th to Cm missed by up to 1 eV per atom.", "The density takes Pu's mass number as 244.", "A label such as Br1 counts that element's sites, in the structure's order.", "Our list of phases has no other structure of this formula, so none was compared.", "A partly filled 5f shell has several states in r²SCAN, and a calculation can end in one that is up to 0.1 eV per atom above the lowest, with another gap and another ranking of the magnetic orders.", "The moments on plutonium are the spins alone, without the orbital moment, which opposes the spin and is usually as large or larger. The real moments on plutonium, and their order, may be quite different, or they may vanish. With five 5f electrons plutonium's real moment is about 1 μB at most, and with six it is zero, so a larger spin here doesn't mean a larger real moment.", "Plutonium has no stable isotope, so this crystal is radioactive.", "Its two gaps alone don't show whether spin–orbit coupling has inverted the bands.", "r²SCAN+rVV10 can choose the wrong magnetic order, or give one to a crystal that really has none."], "caution": "Some of these results are doubtful; see the notes after them.", "values": {"formation_energy_eV_per_atom": -2.072, "energy_above_hull_meV_per_atom": 21, "cohesive_energy_eV_per_atom": 4.26, "band_gap_eV": 0.19, "gap_is_direct": false, "least_direct_gap_eV": 0.21, "density_g_per_cm3": 5.85, "volume_Å3_per_atom": 31.73, "magnetic_order": "ferromagnetic", "kind_of_order_is_decided_in_this_method": false, "net_moment_μB_per_formula_unit": 6.0, "formation_energy_with_spin_orbit_eV_per_atom": -2.035, "band_gap_with_spin_orbit_eV": 0.1, "dimensions_of_bonding": 3, "is_polar": false, "nearest_neighbours_Å": {"La–Br": 2.98, "Pu–Br": 3.01}, "neighbours": {"La": "7 Br at 2.98 to 3.16 Å", "Pu": "8 Br (7 at 3.01 to 3.08 and 1 at 3.46 Å)", "Br1": "2 La at 2.98 Å (90° apart) and 1 Pu at 3.46 Å", "Br2 and Br3": "1 La at 2.98 to 3.00 Å and 2 Pu at 3.06 to 3.08 Å", "Br4": "3 Pu (2 at 3.01 and 1 at 3.07 Å)", "Br5": "3 La (2 at 3.04 and 1 at 3.16 Å)"}, "lowest_mixture_of_other_formulas": [{"formula": "LaBr3", "space_group": "P6_3/m", "share_of_atoms": 0.571, "formation_energy_eV_per_atom": -2.301, "structure_is_from": "the Materials Project"}, {"formula": "Pu3Br7", "space_group": "P6_3mc", "share_of_atoms": 0.408, "formation_energy_eV_per_atom": -1.907, "structure_is_from": "Alexandria"}, {"formula": "Pu", "share_of_atoms": 0.02}], "energy_above_that_mixture_meV_per_atom": 21}, "structure": {"cell": {"a": 7.845, "b": 4.207, "c": 13.465, "beta": 88.52}, "sites": [["La", "2e", 0.0748, 0.25, 0.1596], ["Pu", "2e", 0.5677, 0.25, 0.6548], ["Br", "2e", 0.1715, 0.25, 0.7738], ["Br", "2e", 0.1494, 0.25, 0.377], ["Br", "2e", 0.4528, 0.25, 0.1799], ["Br", "2e", 0.6586, 0.25, 0.4314], ["Br", "2e", 0.8053, 0.25, 0.9891]], "relaxed_in": "r²SCAN+rVV10", "before_relaxation": {"source": "a calculated one from the Alexandria database", "space_group": "P2_1/m", "cell": {"a": 8.484, "b": 4.203, "c": 13.911, "beta": 92.93}, "sites": [["La", "2e", 0.0806, 0.25, 0.1574], ["Pu", "2e", 0.5864, 0.25, 0.6422], ["Br", "2e", 0.1399, 0.25, 0.7843], ["Br", "2e", 0.1554, 0.25, 0.3733], ["Br", "2e", 0.4349, 0.25, 0.1952], ["Br", "2e", 0.6456, 0.25, 0.4294], ["Br", "2e", 0.8148, 0.25, 0.9842]]}}, "notes_on_the_results": {"notes": ["Through its 7 Br, La shares edges with 4 La and 2 Pu, and corners with 2 Pu. Through its 8 Br, Pu shares faces with 2 Pu, edges with 2 La and 2 Pu, and corners with 2 La.", "The crystal's strongest bonds, judged by their lengths, formed layers before its relaxation, and now form a three-dimensional network. A bond that joins them, Pu–Br, has shortened from 4.36 to 3.46 Å.", "The formation energy is relative to double hcp La, distorted δ-Pu (not its usual form, antiferromagnetic in r²SCAN+rVV10, unlike the real metal) and solid Br₂.", "The magnetic order is undecided, since the lowest states are too close to rank with confidence.", "The band gap is indirect, from the zone-boundary point k = (0.5, 0, 0.5) to a point near k = (0.27, 0, 0). At their nearest, the two edges' k-points lie 0.30 Å⁻¹ apart. Both edges of the gap belong to the majority spin. The least direct gap within one spin lies at the zone-boundary point k = (0.5, 0, 0). r²SCAN puts the filled 5f levels of plutonium too high and the empty ones too low, so the real gap may be much wider than r²SCAN's, as it was by 1.5 to 2 eV in our tests of three dioxides. Here k is in the reciprocal axes of the conventional cell."]}, "run_times": {"relaxation_and_ground_state": ["The learned potential PET-OMat, first guess at the structure, which DFT may not use (14 atoms): 10 s on 4 vCPUs (AMD EPYC).", "r²SCAN+rVV10 single point, 28 runs (spin-polarised): from 15 s (14 atoms, 48 k-points, light settings) to 43 min (56 atoms, 12 k-points, light settings) on 16 vCPUs, summing to 94 min.", "r²SCAN+rVV10 relaxation, 2 runs (14 atoms, spin-polarised): 49 s (48 k-points, 2 steps) and 5.1 min (36 k-points, 14 steps) on 16 vCPUs.", "r²SCAN+rVV10 single point with band energies, 3 runs (14 atoms, spin-polarised): from 66 s (30 k-points, bands at 17 k-points) to 3.5 min (100 k-points, bands at 118 k-points) on 16 vCPUs (Intel Xeon), summing to 5.9 min.", "r²SCAN+rVV10+SOC single point with band energies, 2 runs (14 atoms, 30 k-points): 6.7 min (bands at 17 k-points) and 7.8 min (with a search for the band edges over many further k-points) on 16 vCPUs.", "Together these used 32 vCPU-hours."]}}